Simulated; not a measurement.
{"formula": "SrO", "space_group": "Fm-3m", "property": "an insulator's gap by self-consistent GW, the same whatever the starting functional", "method": {"name": "QSGW, starting from the crystal as relaxed in r²SCAN", "program": "VASP 6.6.1; our DFT code", "as_run": ["QSGW, by VASP on top of our DFT code's G₀W₀, on the structure that r²SCAN relaxed in our DFT code, without spin–orbit coupling or phonons. Starting from HSE06, the levels and orbitals are iterated in both G and the screening."], "by_quantity": ["band gap, least direct gap: QSGW"], "in_general": "Quasiparticle self-consistent GW iterates the levels and orbitals until they reproduce themselves, so it doesn't depend on the starting functional. Its screening lacks the attraction between electrons and holes and is too weak, so its gaps were 0.55 eV wider than measured ones on average over 154 crystals (Großmann and colleagues, 2025). Spin–orbit coupling and phonons, which both narrow gaps, are left out. Our DFT code calculates the first step and VASP the further cycles. Our own scripts extrapolate the first step in plane waves and k-points, add the cycles' change, corrected for their coarse mesh, and interpolate onto denser bands."}, "notes": ["QSGW, by VASP on top of our DFT code's G₀W₀, on the structure that r²SCAN relaxed in our DFT code, without spin–orbit coupling or phonons. Starting from HSE06, the levels and orbitals are iterated in both G and the screening."], "structure": {"cell": {"a": 5.16}, "sites": [["Sr", "4a", 0, 0, 0], ["O", "4b", 0.5, 0.5, 0.5]], "relaxed_in": "r²SCAN", "starting_structure": "a measured one from the Crystallography Open Database"}, "values": {"band_gap_by_QSGW_in_eV": 7.3, "least_direct_gap_by_QSGW_in_eV": 7.39}, "notes_on_the_results": {"notes": ["Band gap by QSGW: 7.30 eV, indirect, from Γ to X. The least direct gap is 7.39 eV, at X.", "Between the two edge states HSE06 gives a gap of 4.79 eV, one step of GW from it gives 6.07 and QSGW gives 7.30."], "on_the_method": {"caveats": ["The numerical error is about ±0.11 eV, its largest part from the cycles' basis."], "uncertainty_of_the_calculation": {"band gap": "0.11 eV"}}}, "run_times": {"this_calculation": ["Our DFT code, G₀W₀@HSE06 quasiparticle energies with their ground state, 2 runs (2 atoms, 86 bands, 100 eV screening cutoff): 11 s (4×4×4 k-mesh) and 19 s (128 k-points) on 4 vCPUs (Intel Xeon).", "Our DFT code, G₀W₀@r²SCAN quasiparticle energies with their ground state, 4 runs (2 atoms, 16 k-points): from 1 s (86 bands, 100 eV screening cutoff) to 59 s (1,154 bands, 600 eV screening cutoff) on 4 vCPUs (Intel Xeon), summing to 88 s.", "Our DFT code, r²SCAN single point with band energies (2 atoms, 7×7×7 k-mesh, bands at 9 k-points): 1 s on 4 vCPUs (Intel Xeon)."]}}